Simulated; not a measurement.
{"formula": "Ca2FeN2", "space_group": "C2/m", "property": "relaxed structure and formation energy", "method": {"name": "r²SCAN", "program": "dft", "known_error": "On compounds other than oxides and halides in our tests, it missed measured formation enthalpies by 0.06 eV per atom and volumes by 1.6% on average. Its competing phases and elements may have used any of our builds. Put on one zero, their energies agreed within 0.13 meV per atom in nine of ten, but about one magnetic run in fifty ended in another state."}, "notes": ["A learned potential took the relaxation's first steps, and DFT finished it. No distortion of lower symmetry was looked for, except any that an order of spins or orbitals brings, so the crystal may be unstable against one.", "The hull is built from a list of measured and predicted phases of these elements, in the same method. Most of those were relaxed by a learned potential and then loosely by DFT, which in a few left the potential's cell as it was.", "In our tests the cohesive energies of 22 transition metals missed by 0.4 eV per atom on average, and a compound carries its elements' errors in proportion.", "A label such as Ca1 counts that element's sites, in the structure's order.", "The formation energy is relative to fcc Ca, ferromagnetic bcc Fe and N₂ molecules.", "Its gap is called direct or indirect in the zone of the magnetic cell, which is twice as large as the crystal's primitive cell and folds its bands.", "r²SCAN can choose the wrong magnetic order, or give one to a crystal that really has none."], "caution": "Some of these results are doubtful; see the notes after them.", "values": {"formation_energy_eV_per_atom": -0.897, "energy_above_hull_meV_per_atom": 0, "cohesive_energy_eV_per_atom": 4.58, "band_gap_eV": 0.64, "gap_is_direct": false, "least_direct_gap_eV": 0.91, "density_g_per_cm3": 3.49, "volume_Å3_per_atom": 15.6, "magnetic_order": "antiferromagnetic", "kind_of_order_is_decided_in_this_method": true, "net_moment_μB_per_formula_unit": 0.0, "dimensions_of_bonding": 3, "is_polar": false, "nearest_neighbours_Å": {"Fe–N": 1.87, "Ca–N": 2.32}, "neighbours": {"Ca1": "4 N (1 at 2.32, 1 at 2.47 and 2 at 2.51 Å) [CaN₄, with angles of 91, 95, 99 and 162°]", "Ca2": "5 N (1 at 2.42, 3 at 2.48 and 1 at 2.72 Å) [CaN₅ square pyramid]", "Fe": "3 N (2 at 1.87 and 1 at 1.93 Å) and 1 Fe at 2.42 Å [FeN₃, flat, with angles of 101, 112 and 147°]", "N1": "1 Fe at 1.87 Å and 5 Ca (1 at 2.32, 1 at 2.47 and 3 at 2.48 Å)", "N2": "2 Fe at 1.87 and 1.93 Å (79° apart) and 4 Ca (1 at 2.42, 2 at 2.51 and 1 at 2.72 Å)"}, "shortest_distances_of_other_pairs_Å": {"Ca–Fe": 2.94, "Ca–Ca": 3.24}, "lowest_mixture_of_other_formulas": [{"formula": "Ca8Fe3N8", "space_group": "C2/m", "share_of_atoms": 0.95, "formation_energy_eV_per_atom": -0.916, "structure_is_from": "the Materials Project"}, {"formula": "Fe", "share_of_atoms": 0.05}], "energy_above_that_mixture_meV_per_atom": -27}, "structure": {"cell": {"a": 10.835, "b": 4.957, "c": 6.778, "beta": 121}, "sites": [["Ca", "4i", 0.0393, 0, 0.2653], ["Ca", "4i", 0.3222, 0, 0.907], ["Fe", "4i", 0.3706, 0, 0.376], ["N", "4i", 0.1876, 0, 0.1117], ["N", "4i", 0.4797, 0, 0.698]], "relaxed_in": "r²SCAN", "before_relaxation": {"source": "a calculated one from the Materials Project", "space_group": "C2/m", "cell": {"a": 10.875, "b": 4.964, "c": 6.714, "beta": 121.38}, "sites": [["Ca", "4i", 0.0412, 0, 0.2754], ["Ca", "4i", 0.319, 0, 0.8978], ["Fe", "4i", 0.3732, 0, 0.3707], ["N", "4i", 0.1907, 0, 0.1203], ["N", "4i", 0.4807, 0, 0.6962]]}}, "notes_on_the_results": {"notes": ["Through its 4 N, Ca1 shares edges with 5 Ca, and corners with 4 Ca (Ca–N–Ca 89 to 174°) and 6 Fe. Through its 5 N, Ca2 shares edges with 7 Ca and 1 Fe, and corners with 4 Ca (Ca–N–Ca 89 to 175°) and 5 Fe. Through its 3 N, Fe shares edges with 1 Ca and 1 Fe, and corners with 11 Ca.", "Learned potentials relaxed some other structures of this formula and put them higher, and DFT didn't calculate them. The nearest is in space group I4/mmm, and is estimated to lie about 70 meV per atom higher.", "The relaxed crystal is itself among the listed phases, one from the Materials Project, and the Materials Project or the COD lists a sample in its space group.", "Without a U, the gap in r²SCAN of a compound with moments on an open d shell can be several times too narrow."]}, "run_times": {"relaxation_and_ground_state": ["r²SCAN single point, 2 runs (10 atoms): 13 s (288 k-points, light settings) and 15 s (72 k-points, spin-polarised) on 4 vCPUs (AMD EPYC).", "r²SCAN single point, 30 runs (spin-polarised): from 6 s (10 atoms, 256 k-points, light settings) to 30 s (40 atoms, 72 k-points, light settings) on 16 vCPUs (AMD EPYC), summing to 7.5 min.", "r²SCAN relaxation, 4 runs (spin-polarised): from 14 s (10 atoms, 240 k-points, 6 steps) to 25 s (20 atoms, 72 k-points, 6 steps) on 16 vCPUs (AMD EPYC), summing to 85 s.", "r²SCAN single point with band energies, 2 runs (20 atoms, 128 k-points, spin-polarised): 21 s (bands at 22 k-points) and 2.1 min (bands at 112 k-points) on 16 vCPUs.", "Together these used 3.0 vCPU-hours."]}}